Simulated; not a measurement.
{"formula": "Pu3Zn22", "space_group": "I4_1/amd", "property": "magnetic ground state among collinear orders", "method": {"name": "r²SCAN", "program": "dft", "known_error": "On compounds of Ce, Yb and the actinides in our tests, it told rightly whether a magnet has a net moment or is an antiferromagnet in 29 of 41, and gave moments to 30 of 43 that have no magnetic order. Its competing phases and elements may have used any of our builds. Put on one zero, their energies agreed within 0.13 meV per atom in nine of ten, but about one magnetic run in fifty ended in another state."}, "notes": ["The moments are spins alone, and a site's is that within a sphere whose radius is about 0.4 of its atom's shortest bond.", "A label such as Pu1 counts that element's sites, in the structure's order.", "A partly filled 5f shell has several states in r²SCAN, and a calculation can end in one that is up to 0.1 eV per atom above the lowest, with another gap and another ranking of the magnetic orders. In our tests, r²SCAN's volumes for metals with moments on plutonium ran from 6% too small to 10% too large.", "The moments on plutonium are the spins alone, without the orbital moment, which opposes the spin and is usually as large or larger. The real moments on plutonium, and their order, may be quite different, and in many such metals they vanish. With five 5f electrons plutonium's real moment is about 1 μB at most, and with six it is zero, so a larger spin here doesn't mean a larger real moment.", "The fillings of the 5f orbitals in these states weren't compared, so some of the difference between them may not be a coupling of the spins.", "Spin–orbit coupling, which is left out, splits the 5f bands of plutonium, and DFT can miss strong correlation in them, so the real states at the Fermi level may be quite different.", "r²SCAN can give a metal moments that are too large, or that the real one lacks, and can choose the wrong order."], "caution": "Some of these results are doubtful; see the notes after them.", "values": {"magnetic_order": "antiferromagnetic", "kind_of_order_is_decided_in_this_method": true, "net_moment_μB_per_formula_unit": 0.0, "site_moments_μB": {"Pu1": [5.05, -5.05], "Pu2": [5.04, -5.04]}, "list_of_orders": [{"order": "the ground state's order (spins opposed in half of the Pu2–Pu2 pairs at 4.37 Å, all of the Pu1–Pu2 pairs at 5.13 Å and all of the Pu2–Pu2 pairs at 5.13 Å)", "energy_meV_per_magnetic_atom": -49}, {"order": "spins opposed in half of the Pu2–Pu2 pairs at 4.37 Å, half of the Pu1–Pu2 pairs at 5.13 Å and all of the Pu2–Pu2 pairs at 5.13 Å", "energy_meV_per_magnetic_atom": -48}, {"order": "spins opposed in half of the Pu2–Pu2 pairs at 4.37 Å, half of the Pu1–Pu2 pairs at 5.13 Å and none of the Pu2–Pu2 pairs at 5.13 Å", "energy_meV_per_magnetic_atom": -42}, {"order": "spins opposed in all of the Pu2–Pu2 pairs at 4.37 Å, all of the Pu1–Pu2 pairs at 5.13 Å and none of the Pu2–Pu2 pairs at 5.13 Å", "energy_meV_per_magnetic_atom": -41}, {"order": "parallel spins", "energy_meV_per_magnetic_atom": 0}]}, "structure": {"origin_choice": 2, "cell": {"a": 8.742, "c": 20.95}, "sites": [["Pu", "4a", 0, 0.75, 0.125], ["Pu", "8e", 0, 0.25, 0.2528], ["Zn", "8c", 0, 0, 0], ["Zn", "16h", 0, 0.0274, 0.3762], ["Zn", "16h", 0, 0.0973, 0.7381], ["Zn", "16h", 0, 0.1016, 0.1172], ["Zn", "32i", 0.2327, 0.008, 0.1889]], "relaxed_in": "r²SCAN", "starting_structure": "a measured one from the Crystallography Open Database"}, "ground_state": {"method": "r²SCAN", "program": "dft", "energy_above_hull_meV_per_atom": 0}, "notes_on_the_results": {"notes": ["By their coarse meshes of k-points, the list's energies can be several meV off.", "Spins are opposed in half of the Pu2–Pu2 pairs at 4.37 Å and in all at 5.12 Å.", "This is the lowest state found from 18 collinear starts. The list's distances and energies, per Pu, are from rougher runs with fewer k-points, on the structure relaxed from parallel spins. With the two compared states relaxed and with the full k-points, this state lies 45 meV per Pu below parallel spins. The list leaves out further states, from −35 up.", "A further run with spin–orbit coupling didn't finish."]}}